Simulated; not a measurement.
{"formula": "Na3Pb2USe6", "space_group": "C2/m", "property": "relaxed structure and formation energy", "method": {"name": "r²SCAN+rVV10", "program": "dft", "known_error": "On compounds of Pa to Cm in our tests, with or without rVV10, it missed over 50 measured formation enthalpies by 0.07 to 0.08 eV per atom and 147 volumes by 2.2% on average. Its competing phases and elements may have used any of our builds. Put on one zero, their energies agreed within 0.13 meV per atom in nine of ten, but about one magnetic run in fifty ended in another state."}, "notes": ["A learned potential took the relaxation's first steps, and DFT finished it. No distortion of lower symmetry was looked for, except any that an order of spins or orbitals brings, so the crystal may be unstable against one.", "The values with spin–orbit coupling rest on a further run, with no atom moved and the spins started along c. All the others leave it out. With Pa to Cm we haven't tested the coupling's effect on the formation energy against measurement, and it can differ much between functionals and between programs.", "The hull is built from a list of measured and predicted phases of these elements, in the same method. Most of those were relaxed by a learned potential and then loosely by DFT, which in a few left the potential's cell as it was.", "In our tests the cohesive energies of Th to Cm missed by up to 1 eV per atom.", "Without spin–orbit coupling, which lowers free atoms of Tl, Pb, Bi and Po, the cohesive energy is too high.", "A label such as Na1 counts that element's sites, in the structure's order.", "The formation energy is relative to bcc Na, fcc Pb, α-U and trigonal Se.", "Our list of phases has no other structure of this formula, so none was compared.", "A partly filled 5f shell has several states in r²SCAN, and a calculation can end in one that is up to 0.1 eV per atom above the lowest, with another gap and another ranking of the magnetic orders.", "The moments on uranium are the spins alone, without the orbital moment, which opposes the spin and is usually as large or larger. The real moments on uranium, and their order, may be quite different, or they may vanish.", "Uranium has no stable isotope, so this crystal is radioactive.", "Its gap is called direct or indirect in the zone of the magnetic cell, which is twice as large as the crystal's primitive cell and folds its bands. r²SCAN puts the filled 5f levels of uranium too high and the empty ones too low, so the real gap may be much wider than r²SCAN's.", "With spin–orbit coupling a gap in r²SCAN+rVV10 is usually too narrow, so it needn't be nearer the real one than the gap without.", "r²SCAN+rVV10 can choose the wrong magnetic order, or give one to a crystal that really has none."], "caution": "Some of these results are doubtful; see the notes after them.", "structure": {"cell": {"a": 7.407, "b": 12.827, "c": 7.199, "beta": 110.28}, "sites": [["Na", "2a", 0, 0, 0], ["Na", "4g", 0, 0.3258, 0], ["Pb", "4h", 0, 0.1654, 0.5], ["U", "2d", 0, 0.5, 0.5], ["Se", "4i", 0.2753, 0, 0.7365], ["Se", "8j", 0.233, 0.3469, 0.7397]], "relaxed_in": "r²SCAN+rVV10", "before_relaxation": {"source": "a calculated one from the Alexandria database", "space_group": "C2/m", "cell": {"a": 7.485, "b": 12.972, "c": 7.33, "beta": 110.19}, "sites": [["Na", "2a", 0, 0, 0], ["Na", "4g", 0, 0.3266, 0], ["Pb", "4h", 0, 0.1656, 0.5], ["U", "2d", 0, 0.5, 0.5], ["Se", "4i", 0.2756, 0, 0.7323], ["Se", "8j", 0.2311, 0.3477, 0.736]]}}, "values": {"formation_energy_eV_per_atom": -1.189, "energy_above_hull_meV_per_atom": 0, "cohesive_energy_eV_per_atom": 3.84, "band_gap_eV": 1.18, "gap_is_direct": false, "least_direct_gap_eV": 1.23, "density_g_per_cm3": 6.19, "volume_Å3_per_atom": 26.73, "magnetic_order": "antiferromagnetic", "kind_of_order_is_decided_in_this_method": true, "net_moment_μB_per_formula_unit": 0.0, "formation_energy_with_spin_orbit_eV_per_atom": -1.159, "band_gap_with_spin_orbit_eV": 1.04, "dimensions_of_bonding": 3, "is_polar": false, "nearest_neighbours_Å": {"U–Se": 2.76, "Na–Se": 2.95, "Pb–Se": 3.03}, "neighbours": {"Na1": "6 Se (4 at 2.95 and 2 at 3.23 Å) [NaSe₆ octahedron, angles 83 to 97°]", "Na2": "6 Se (2 at 2.97, 2 at 3.03 and 2 at 3.12 Å) [NaSe₆ octahedron, angles 81 to 94°]", "Pb": "6 Se (2 at 3.03 and 4 at 3.05 Å) [PbSe₆ octahedron, angles 81 to 95°]", "U": "6 Se (2 at 2.76 and 4 at 2.78 Å) [USe₆ octahedron]", "Se1": "1 U at 2.76 Å, 2 Pb at 3.03 Å and 3 Na (2 at 3.03 and 1 at 3.23 Å)", "Se2": "1 U at 2.78 Å, 3 Na (1 at 2.95, 1 at 2.97 and 1 at 3.12 Å) and 2 Pb at 3.05 Å"}, "lowest_mixture_of_other_formulas": [{"formula": "Na3USe4", "space_group": "P2/c", "share_of_atoms": 0.667, "formation_energy_eV_per_atom": -1.425, "structure_is_from": "Alexandria"}, {"formula": "PbSe", "space_group": "Fm-3m", "share_of_atoms": 0.333, "formation_energy_eV_per_atom": -0.669, "structure_is_from": "the Materials Project"}], "energy_above_that_mixture_meV_per_atom": -16}, "notes_on_the_results": {"notes": ["Through its 6 Se, each Na shares edges with 6 Na, 4 Pb and 2 U, and corners with 4 Pb and 2 U. Through its 6 Se, Pb shares edges with 6 Na, 3 Pb and 3 U, and corners with 6 Na. Through its 6 Se, U shares edges with 6 Na and 6 Pb, and corners with 6 Na.", "The relaxed crystal is itself among the listed phases, one from Alexandria.", "The spins lie 7.2 Å or more apart and hardly couple, so they would be paramagnetic at all but the lowest temperatures.", "Its band edges weren't searched for again with spin–orbit coupling, so its gap with that may be too wide."]}, "run_times": {"relaxation_and_ground_state": ["The learned potential PET-OMat, first guess at the structure, which DFT may not use (12 atoms): 9 s on 4 vCPUs (AMD EPYC).", "r²SCAN+rVV10 single point, 8 runs (12 atoms): from 15 s (3×3×3 k-mesh, light settings) to 85 s (36 k-points, spin-polarised) on 4 vCPUs (Intel Xeon), summing to 5.3 min.", "r²SCAN+rVV10 single point, 8 runs (spin-polarised): from 6 s (24 atoms, 12 k-points, light settings) to 29 s (12 atoms, 150 k-points) on 16 vCPUs, summing to 2.3 min.", "r²SCAN+rVV10 relaxation (12 atoms, 36 k-points, spin-polarised, 6 steps): 2.5 min on 16 vCPUs (Intel Xeon).", "r²SCAN+rVV10 single point with band energies, 3 runs (24 atoms, spin-polarised): from 12 s (12 k-points, bands at 9 k-points) to 2.2 min (75 k-points, bands at 60 k-points) on 16 vCPUs, summing to 4.2 min.", "r²SCAN+rVV10+SOC single point with band energies (24 atoms, 12 k-points, bands at 9 k-points): 72 s on 16 vCPUs (Intel Xeon).", "Together these used 3.1 vCPU-hours."]}}